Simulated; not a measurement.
{"formula": "MgAg5Au4", "space_group": "P-1", "property": "electric field gradients and quadrupole couplings", "method": {"name": "r²SCAN", "program": "dft", "known_error": "These runs use's own PAW data, which differ from the ground state's."}, "notes": ["The gradients are for atoms at rest. Vzz is the tensor's principal value of largest size. A coupling is the size of eQVzz/h, for the isotope's tabulated quadrupole moment Q (Stone, IAEA, INDC(NDS)-0833, 2021). A site's number counts its element's sites in the structure's order.", "Spin–orbit coupling is left out, which can move the gradients at and beside Au. In our tests it moved some heavy elements' by next to nothing, and Bi's in Bi₂Se₃ by over half."], "caution": "Some of these results are doubtful; see the notes after them.", "values": {"sites": {"Mg": {"Vzz_1e21_V_per_m2": 0.53, "asymmetry": 0.79, "isotope": "25Mg", "quadrupole_coupling_size_MHz": 2.54, "highest_NQR_line_MHz": 0.695}, "Ag1": {"Vzz_1e21_V_per_m2": 4.92, "asymmetry": 0.33}, "Ag2": {"Vzz_1e21_V_per_m2": -2.49, "asymmetry": 0.84}, "Ag3": {"Vzz_1e21_V_per_m2": -2.69, "asymmetry": 0.79}, "Au1": {"Vzz_1e21_V_per_m2": 5.71, "asymmetry": 0.4, "Vzz_axis": "at 22° to its shortest bond (to Mg)", "isotope": "197Au", "quadrupole_coupling_size_MHz": 75.5, "highest_NQR_line_MHz": 38.7}, "Au2": {"Vzz_1e21_V_per_m2": 7.03, "asymmetry": 0.23, "Vzz_axis": "at 90° to its shortest bond (to Au)", "isotope": "197Au", "quadrupole_coupling_size_MHz": 93.0, "highest_NQR_line_MHz": 46.9}}}, "structure": {"cell": {"a": 5.007, "b": 5.858, "c": 6.473, "alpha": 76.89, "beta": 74.97, "gamma": 73.66}, "sites": [["Mg", "1a", 0, 0, 0], ["Ag", "1c", 0, 0.5, 0], ["Ag", "2i", 0.2, 0.7985, 0.5996], ["Ag", "2i", 0.403, 0.5969, 0.2004], ["Au", "2i", 0.1938, 0.2959, 0.604], ["Au", "2i", 0.4031, 0.0989, 0.1972]], "relaxed_in": "r²SCAN", "starting_structure": "a calculated one from the Alexandria database"}, "ground_state": {"method": "r²SCAN", "program": "dft", "energy_above_hull_meV_per_atom": 25, "magnetic_order": "none"}, "notes_on_the_results": {"notes": ["By Löwdin's projections in the DFT code, Au1's d orbitals hold 9.80 electrons, and dxy + dx²−y² − (dxz + dyz)/2 − dz² is 0.00, with z along the axis of Vzz; Au2's d orbitals hold 9.80 electrons, and dxy + dx²−y² − (dxz + dyz)/2 − dz² is 0.00, with z along the axis of Vzz. These counts move charge from anions to cations, so they compare only between sites with like neighbours, and to about 0.03 electron. A positive imbalance makes Vzz more positive, but uneven p orbitals, which aren't counted, often outweigh it.", "The gradient at Au1 and Au2 is less sure than the known error says. Those of linear gold(I) were 11 to 38% too small, and those of square-planar gold(III) up to 1.9 mm/s off, most of all where the measured one is near zero.", "At Mg, Ag1, Ag2 and Ag3, a coarser mesh of k-points may change the gradient by up to a quarter, or by 0.04 × 10²¹ V/m² where it is small.", "Where the asymmetry is near 1, Vzz's sign and axis say little."]}, "run_times": {"this_property": ["r²SCAN single point with electric field gradients (10 atoms, 2,288 k-points): 3.1 min on 16 vCPUs (Intel Xeon).", "r²SCAN single point with electric field gradients on a coarser k-mesh as a check (10 atoms, 1,170 k-points): 71 s on 16 vCPUs (Intel Xeon).", "r²SCAN single point (10 atoms, 560 k-points): 40 s on 16 vCPUs (AMD EPYC).", "Together these used 79 vCPU-minutes."]}}